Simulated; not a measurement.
{"material": "Ti₂Pd₃ on CdSe(10-10)", "family": "metallic compounds on III–V and II–VI semiconductors", "design": {"semiconductor": "CdSe", "face": "(10-10)", "contact": "Ti2Pd3"}, "name": "Ti₂Pd₃ on CdSe(10-10)", "semiconductor": "CdSe", "semiconductor_face": "(10-10)", "contact": "Ti2Pd3", "contact_structure": "relaxed from COD 1522188", "contact_space_group": "Cmcm", "spin": "none, so any magnetic order is left out", "terminating_element": null, "segregated_element": null, "method": "Periodic cells of alternating semiconductor and contact, each with two interfaces and its own orientation of the contact, which takes the strain. The learned potential PET-MAD chose each cell's endings and arrangement. Our DFT code then relaxed all but the semiconductor's middle in r²SCAN (PAW, 480 eV). A barrier joins r²SCAN's Fermi level to the bulk's HSE06 band edges through the electrostatic potential in that middle, with spin–orbit coupling in the valence edge. It and the interface energy are means of the cell's two interfaces. The interface energy is against the bulk semiconductor and the strained contact, whose strain energy is the learned potential's, at the chemical potentials given, which are in the middle of any range that is left free, and against the pure element for any added atoms. That with no reservoir has each cell at the potentials that favour it least, of those that the two crystals allow. A relaxation has settled once its forces are under 0.12 eV/Å and the next step promises under 0.03 eV, or once they are under 0.35 eV/Å and two steps have gained under 0.03 eV.", "check_against_measurements": {"summary": "This method failed its comparison with measurements on such contacts. Against 47 published barriers of cleanly laid contacts on III–V crystals, nearly all pure metals and two on an antimony-covered face, it was 0.30 eV off (root mean square), and 0.19 eV too low on average. The difference between two contacts on one crystal was 0.22 eV off, which is worse than the 0.17 eV of predicting none, though the difference between two semiconductors under one metal did beat that. These compounds, the ordered alloys and interface energies are unchecked. So these values are this method's, and aren't known to be a real contact's.", "properties": {}}, "notes": ["with one cell, the barrier is that of the arrangement found, and another search could give a different one", "every interface is clean and at 0 K; the search lets the outer 3 to 4 Å of each crystal mix, which for a reactive metal can take up most or all of the contact, as that may be only 11 Å thick", "the search is short and can miss the lowest arrangement, and the barriers have no image lowering or band bending", "the k-mesh is shifted to leave out the zone's centre, so states at a band's very edge aren't sampled; a negative barrier means that the Fermi level lies in the band, and its size is rough", "VASP supplied the band edges' small steps from the k-mesh to the true extrema, and the spin–orbit shift", "the comparison with measurements above has no II–VI crystal; in a separate one, electron barriers on ZnS, ZnTe and CdTe were nearly 0.4 eV too low"], "caution": "Some of these results are doubtful; see the notes after them.", "electron_barrier_eV": -0.1, "hole_barrier_eV": 1.52, "hse06_band_gap_eV": 1.41, "interface_energy_J_per_m2": 0.29, "interface_energy_with_no_reservoir_J_per_m2": 0.89, "values_are": "means over the cells", "cells_without_a_result": 0, "barrier_standard_error_eV": 0.31, "barrier_standard_error_is": "from the difference between a cell's two interfaces", "chemical_potentials_against_the_elements_eV": {"Cd": -0.76, "Se": -0.76, "Ti": -0.79, "Pd": -0.52}, "cells": [{"contact_face": "(111)", "contact_strains_percent": [1.7, -5.7], "area_angstrom2": 92.4, "formula": "Cd35Pd48Se43Ti31", "electron_barrier_eV": -0.1, "hole_barrier_eV": 1.52, "interface_energy_J_per_m2": 0.29, "rough_electron_barriers_at_the_semiconductors_upper_and_lower_faces_from_the_field_in_its_middle_eV": [-0.41, 0.2], "depth_of_the_deepest_atom_whose_bonding_differs_from_the_bulks_angstrom": 4.2, "k_mesh": [4, 2, 1], "largest_force_eV_per_angstrom": 0.112, "relaxation_settled": true, "thickest_mixed_layer_angstrom": 1.2, "contact_atoms": 79, "contact_atoms_over_3.6_angstrom_from_the_semiconductors": 45, "structure_from_the_learned_potential": {"lattice_angstrom": [[-4.346, 7.089, 0.0], [-8.692, -7.089, 0.0], [-4.164, -2.362, 36.951]], "species": ["Ti", "Ti", "Ti", "Ti", "Ti", "Ti", "Pd", "Pd", "Pd", "Pd", "Pd", "Pd", "Pd", "Pd", "Pd", "Se", "Pd", "Pd", "Cd", "Ti", "Ti", "Ti", "Pd", "Se", "Se", "Cd", "Se", "Se", "Cd", "Se", "Se", "Se", "Se", "Cd", "Cd", "Cd", "Cd", "Se", "Cd", "Se", "Cd", "Se", "Cd", "Se", "Cd", "Se", "Cd", "Se", "Cd", "Se", "Cd", "Se", "Cd", "Se", "Cd", "Se", "Cd", "Se", "Cd", "Se", "Cd", "Se", "Cd", "Se", "Cd", "Se", "Cd", "Se", "Cd", "Se", "Cd", "Se", "Cd", "Se", "Cd", "Se", "Cd", "Se", "Cd", "Se", "Cd", "Se", "Cd", "Se", "Cd", "Cd", "Cd", "Se", "Se", "Se", "Se", "Cd", "Se", "Cd", "Se", "Se", "Se", "Se", "Se", "Ti", "Ti", "Ti", "Ti", "Pd", "Pd", "Pd", "Pd", "Pd", "Pd", "Pd", "Pd", "Pd", "Pd", "Pd", "Pd", "Ti", "Ti", "Ti", "Ti", "Ti", "Ti", "Ti", "Ti", "Pd", "Pd", "Pd", "Pd", "Pd", "Pd", "Pd", "Pd", "Pd", "Pd", "Pd", "Pd", "Ti", "Ti", "Ti", "Ti", "Ti", "Ti", "Ti", "Ti", "Pd", "Pd", "Pd", "Pd", "Pd", "Pd", "Pd", "Pd", "Pd", "Pd", "Pd", "Pd", "Ti", "Ti"], "cartesian_positions_angstrom": [[-6.636, 1.413, -15.436], [-8.821, -5.668, -15.35], [-5.316, -2.563, -14.789], [-3.174, 4.579, -14.608], [-8.607, -2.619, -14.608], [-6.448, 4.489, -14.594], [-5.07, -0.076, -14.096], [-11.346, -0.038, -14.092], [-8.387, -0.045, -14.065], [-2.063, -0.115, -13.936], [-1.805, 2.655, -13.79], [-6.907, -4.419, -13.726], [-8.215, 2.649, -13.791], [-4.912, 2.559, -13.645], [-6.801, -1.83, -12.761], [-4.753, 5.066, -12.605], [-9.908, -1.946, -12.612], [-3.85, -1.974, -12.56], [-8.793, -6.038, -12.26], [-6.68, 0.786, -12.072], [-3.427, 0.98, -12.065], [-9.886, 0.931, -12.05], [-3.17, 3.496, -11.44], [-8.156, 2.794, -11.272], [-8.356, -0.737, -10.902], [-6.857, -3.61, -10.797], [-4.935, -0.441, -10.71], [-1.873, 1.632, -10.286], [-5.532, 3.079, -10.292], [-11.405, 0.832, -10.188], [-6.552, -2.889, -8.214], [-10.91, -2.666, -8.33], [-6.456, 4.461, -8.2], [-2.194, 0.031, -8.076], [-6.47, -0.293, -8.091], [-10.861, -0.172, -7.708], [-8.841, -3.487, -6.924], [-8.74, -6.163, -6.812], [-8.632, 3.54, -6.923], [-8.573, 0.866, -6.931], [-4.251, 3.629, -6.89], [-4.406, 0.905, -6.926], [-4.346, -0.0, -4.391], [-4.346, -2.665, -4.391], [-4.346, 7.088, -4.391], [-4.346, 4.424, -4.391], [-8.692, -0.0, -4.391], [-8.692, -2.665, -4.391], [-6.519, -3.545, -3.136], [-10.865, 0.879, -3.136], [-6.519, 3.544, -3.136], [-6.519, 0.879, -3.136], [-2.173, 3.544, -3.136], [-2.173, 0.879, -3.136], [-2.173, -0.0, -0.627], [-6.519, 4.424, -0.627], [-10.865, -0.0, -0.627], [-10.865, -2.665, -0.627], [-6.519, -0.0, -0.627], [-6.519, -2.665, -0.627], [-8.692, 3.544, 0.627], [-8.692, 0.879, 0.627], [-4.346, 3.544, 0.627], [-4.346, 0.879, 0.627], [-8.692, -3.545, 0.627], [-8.692, -6.21, 0.627], [-4.346, 7.088, 3.136], [-4.346, 4.424, 3.136], [-8.692, -0.0, 3.136], [-8.692, -2.665, 3.136], [-4.346, -0.0, 3.136], [-4.346, -2.665, 3.136], [-6.519, 3.544, 4.391], [-6.519, 0.879, 4.391], [-2.173, 3.544, 4.391], [-2.173, 0.879, 4.391], [-6.519, -3.545, 4.391], [-10.865, 0.879, 4.391], [-10.932, 0.109, 6.945], [-10.84, -2.623, 6.926], [-6.645, 0.064, 6.916], [-6.58, -2.624, 6.884], [-1.986, -0.011, 6.852], [-6.47, 4.392, 6.916], [-8.702, -3.905, 7.702], [-8.722, 3.34, 7.749], [-4.282, 3.271, 7.789], [-4.301, 0.698, 8.063], [-8.7, -6.352, 8.352], [-8.745, 0.819, 8.357], [-4.453, -2.804, 10.311], [-4.097, -0.02, 10.568], [-10.917, -1.588, 10.854], [-8.764, 1.5, 11.081], [-5.593, 5.765, 11.137], [-7.588, -1.377, 11.162], [-5.81, 2.227, 11.389], [-7.663, -4.897, 11.399], [-2.362, 2.156, 11.464], [-3.929, 4.068, 12.033], [-9.363, -3.071, 12.123], [-6.091, -3.076, 12.203], [-7.211, 4.16, 12.27], [-12.326, -0.138, 12.657], [-5.846, -0.141, 12.729], [-9.355, -0.355, 12.893], [-2.844, -0.289, 12.962], [-5.626, 2.36, 13.924], [-9.058, 2.328, 13.846], [-7.738, -4.762, 13.928], [-2.579, 2.286, 13.964], [-5.282, 5.072, 14.081], [-7.559, -2.043, 14.122], [-11.081, -2.099, 14.159], [-4.57, -2.068, 14.167], [-7.479, 0.511, 14.714], [-0.877, 0.522, 14.721], [-10.735, 0.426, 14.912], [-4.269, 0.457, 14.982], [-9.404, -3.498, 15.511], [-7.235, 3.594, 15.516], [-4.02, 3.518, 15.757], [-6.168, -3.584, 15.728], [-2.559, -0.969, 16.114], [-9.114, -0.973, 16.193], [-3.864, 6.08, 16.328], [-6.088, -1.0, 16.32], [-2.316, 1.709, 16.713], [-8.855, 1.714, 16.711], [-8.061, -5.41, 16.713], [-5.934, 1.682, 16.758], [-10.815, -2.772, 17.523], [-4.308, -2.74, 17.493], [-7.748, -2.837, 17.673], [-5.624, 4.27, 17.68], [-10.819, -0.043, 18.148], [-4.3, -0.08, 18.148], [-1.137, -0.111, 18.205], [-7.632, -0.099, 18.238], [-6.033, -4.347, 18.88], [-3.887, 2.716, 18.838], [-9.36, -4.422, 18.933], [-7.234, 2.702, 18.993], [-3.762, 5.46, 19.398], [-5.933, -1.635, 19.441], [-9.337, -1.672, 19.575], [-2.865, -1.699, 19.611], [-7.764, -6.131, 20.357], [-5.685, 0.947, 20.342], [-9.13, 0.937, 20.443], [-2.708, 0.898, 20.381], [-7.623, -3.458, 20.774], [-5.437, 3.619, 20.748], [-4.562, -3.472, 20.928], [-2.38, 3.575, 20.825], [-7.528, -0.883, 21.418], [-0.976, -0.865, 21.338]]}, "structure_relaxed_in_r2scan": {"lattice_angstrom": [[-4.346, 7.089, 0.0], [-8.692, -7.089, 0.0], [-4.157, -2.353, 36.929]], "species": ["Ti", "Ti", "Ti", "Ti", "Ti", "Ti", "Pd", "Pd", "Pd", "Pd", "Pd", "Pd", "Pd", "Pd", "Pd", "Se", "Pd", "Pd", "Cd", "Ti", "Ti", "Ti", "Pd", "Se", "Se", "Cd", "Se", "Se", "Cd", "Se", "Se", "Se", "Se", "Cd", "Cd", "Cd", "Cd", "Se", "Cd", "Se", "Cd", "Se", "Cd", "Se", "Cd", "Se", "Cd", "Se", "Cd", "Se", "Cd", "Se", "Cd", "Se", "Cd", "Se", "Cd", "Se", "Cd", "Se", "Cd", "Se", "Cd", "Se", "Cd", "Se", "Cd", "Se", "Cd", "Se", "Cd", "Se", "Cd", "Se", "Cd", "Se", "Cd", "Se", "Cd", "Se", "Cd", "Se", "Cd", "Se", "Cd", "Cd", "Cd", "Se", "Se", "Se", "Se", "Cd", "Se", "Cd", "Se", "Se", "Se", "Se", "Se", "Ti", "Ti", "Ti", "Ti", "Pd", "Pd", "Pd", "Pd", "Pd", "Pd", "Pd", "Pd", "Pd", "Pd", "Pd", "Pd", "Ti", "Ti", "Ti", "Ti", "Ti", "Ti", "Ti", "Ti", "Pd", "Pd", "Pd", "Pd", "Pd", "Pd", "Pd", "Pd", "Pd", "Pd", "Pd", "Pd", "Ti", "Ti", "Ti", "Ti", "Ti", "Ti", "Ti", "Ti", "Pd", "Pd", "Pd", "Pd", "Pd", "Pd", "Pd", "Pd", "Pd", "Pd", "Pd", "Pd", "Ti", "Ti"], "cartesian_positions_angstrom": [[-6.643, 1.445, -15.419], [-8.823, -5.637, -15.359], [-5.327, -2.601, -14.788], [-3.16, 4.566, -14.577], [-8.605, -2.606, -14.619], [-6.454, 4.467, -14.571], [-5.106, -0.08, -14.129], [-11.334, -0.013, -14.148], [-8.392, -0.015, -14.077], [-2.092, -0.093, -13.976], [-1.74, 2.663, -13.786], [-6.949, -4.425, -13.703], [-8.256, 2.665, -13.788], [-4.882, 2.524, -13.58], [-6.838, -1.82, -12.804], [-4.727, 5.037, -12.61], [-9.924, -1.873, -12.649], [-3.842, -1.96, -12.621], [-8.806, -6.1, -12.278], [-6.698, 0.784, -12.02], [-3.436, 0.964, -12.059], [-9.876, 0.935, -12.051], [-3.126, 3.485, -11.456], [-8.173, 2.772, -11.256], [-8.342, -0.756, -10.85], [-6.842, -3.603, -10.819], [-4.911, -0.505, -10.741], [-1.891, 1.618, -10.27], [-5.509, 3.027, -10.328], [-11.408, 0.819, -10.192], [-6.535, -2.881, -8.202], [-10.891, -2.658, -8.289], [-6.438, 4.448, -8.208], [-2.201, 0.02, -8.094], [-6.495, -0.267, -8.181], [-10.854, -0.15, -7.713], [-8.818, -3.498, -6.936], [-8.744, -6.163, -6.797], [-8.618, 3.545, -6.95], [-8.564, 0.871, -6.911], [-4.251, 3.602, -6.904], [-4.42, 0.886, -6.922], [-4.346, -0.0, -4.391], [-4.346, -2.665, -4.391], [-4.346, 7.088, -4.391], [-4.346, 4.424, -4.391], [-8.692, -0.0, -4.391], [-8.692, -2.665, -4.391], [-6.519, -3.545, -3.136], [-10.865, 0.879, -3.136], [-6.519, 3.544, -3.136], [-6.519, 0.879, -3.136], [-2.173, 3.544, -3.136], [-2.173, 0.879, -3.136], [-2.173, -0.0, -0.627], [-6.519, 4.424, -0.627], [-10.865, -0.0, -0.627], [-10.865, -2.665, -0.627], [-6.519, -0.0, -0.627], [-6.519, -2.665, -0.627], [-8.692, 3.544, 0.627], [-8.692, 0.879, 0.627], [-4.346, 3.544, 0.627], [-4.346, 0.879, 0.627], [-8.692, -3.545, 0.627], [-8.692, -6.21, 0.627], [-4.346, 7.088, 3.136], [-4.346, 4.424, 3.136], [-8.692, -0.0, 3.136], [-8.692, -2.665, 3.136], [-4.346, -0.0, 3.136], [-4.346, -2.665, 3.136], [-6.519, 3.544, 4.391], [-6.519, 0.879, 4.391], [-2.173, 3.544, 4.391], [-2.173, 0.879, 4.391], [-6.519, -3.545, 4.391], [-10.865, 0.879, 4.391], [-10.924, 0.094, 6.964], [-10.86, -2.627, 6.917], [-6.626, 0.07, 6.942], [-6.586, -2.613, 6.864], [-2.014, -0.002, 6.88], [-6.454, 4.401, 6.9], [-8.708, -3.866, 7.75], [-8.716, 3.378, 7.754], [-4.293, 3.32, 7.937], [-4.301, 0.722, 8.089], [-8.697, -6.336, 8.329], [-8.744, 0.849, 8.318], [-4.484, -2.78, 10.294], [-4.104, -0.016, 10.637], [-10.942, -1.514, 10.905], [-8.803, 1.486, 11.098], [-5.629, 5.725, 10.999], [-7.609, -1.415, 11.06], [-5.804, 2.259, 11.347], [-7.665, -4.897, 11.388], [-2.388, 2.243, 11.404], [-3.975, 4.099, 12.033], [-9.363, -3.045, 12.101], [-6.129, -3.068, 12.206], [-7.21, 4.182, 12.243], [-12.461, -0.185, 12.742], [-5.921, -0.224, 12.748], [-9.266, -0.355, 12.964], [-2.778, -0.319, 12.998], [-5.7, 2.308, 13.899], [-8.981, 2.339, 13.816], [-7.82, -4.789, 13.906], [-2.426, 2.299, 13.929], [-5.331, 5.004, 14.149], [-7.582, -2.092, 14.166], [-11.042, -2.079, 14.196], [-4.513, -2.071, 14.183], [-7.47, 0.488, 14.752], [-0.878, 0.466, 14.785], [-10.743, 0.468, 14.861], [-4.264, 0.491, 14.921], [-9.391, -3.526, 15.539], [-7.23, 3.551, 15.545], [-3.992, 3.479, 15.698], [-6.156, -3.614, 15.697], [-2.635, -0.978, 16.147], [-9.163, -0.971, 16.189], [-3.834, 6.063, 16.338], [-6.04, -1.006, 16.298], [-2.306, 1.692, 16.712], [-8.854, 1.694, 16.718], [-8.041, -5.428, 16.752], [-5.927, 1.656, 16.804], [-10.825, -2.796, 17.537], [-4.348, -2.78, 17.517], [-7.72, -2.834, 17.644], [-5.603, 4.258, 17.637], [-10.811, -0.068, 18.131], [-4.314, -0.107, 18.125], [-1.135, -0.126, 18.195], [-7.624, -0.121, 18.21], [-6.03, -4.332, 18.894], [-3.872, 2.744, 18.819], [-9.344, -4.402, 18.94], [-7.218, 2.711, 18.992], [-3.769, 5.482, 19.392], [-5.939, -1.631, 19.464], [-9.306, -1.66, 19.575], [-2.85, -1.691, 19.58], [-7.742, -6.111, 20.297], [-5.683, 0.967, 20.254], [-9.134, 0.951, 20.422], [-2.715, 0.919, 20.326], [-7.63, -3.464, 20.773], [-5.426, 3.626, 20.712], [-4.524, -3.465, 20.922], [-2.366, 3.59, 20.808], [-7.52, -0.84, 21.423], [-0.987, -0.843, 21.323]]}}], "notes_on_the_results": {"notes": ["in cell 1 the two interfaces together are rich in the semiconductor's anions, as the search could choose among a face's endings and add atoms; a real contact with fewer to draw on could have another barrier", "at electron barriers under 0.16 eV the Fermi level is inside r²SCAN's own conduction band, whose electrons may hold the barrier up", "the search could add or remove atoms at the chemical potentials given, as if from a reservoir, and the interface energy includes what that gained; had the two crystals been their only source, with pure elements left over, the same cells would give 0.89 J/m², or less if those elements reacted in turn", "the calculated gap is 0.2 to 0.4 eV narrower than the measured one"]}, "run_times": ["structure search with the learned potential PET-MAD, 2 runs (104 to 157 atoms): 913 to 1,371 s each on 16 vCPUs (AMD EPYC).", "r²SCAN relaxation in our DFT code (157 atoms): 258 s on 16 vCPUs (AMD EPYC).", "r²SCAN single point in our DFT code (157 atoms): 302 s on 60 vCPUs (AMD EPYC)."]}